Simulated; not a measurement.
{"formula": "Y3AuGa3Ge2", "space_group": "P-62m", "property": "electric field gradients and quadrupole couplings", "method": {"name": "r²SCAN", "program": "dft", "known_error": "These runs use's own PAW data, which differ from the ground state's."}, "notes": ["The gradients are for atoms at rest. Vzz is the tensor's principal value of largest size. A coupling is the size of eQVzz/h, for the isotope's tabulated quadrupole moment Q (Stone, IAEA, INDC(NDS)-0833, 2021).", "Spin–orbit coupling is left out, which can move the gradients at and beside Au. In our tests it moved some heavy elements' by next to nothing, and Bi's in Bi₂Se₃ by over half."], "caution": "Some of these results are doubtful; see the notes after them.", "values": {"sites": {"Y": {"Vzz_1e21_V_per_m2": 1.78, "asymmetry": 0.78}, "Au": {"Vzz_1e21_V_per_m2": -8.31, "asymmetry": 0.0, "Vzz_axis": "along c", "isotope": "197Au", "quadrupole_coupling_size_MHz": 110, "highest_NQR_line_MHz": 55.0}, "Ga": {"Vzz_1e21_V_per_m2": -4.08, "asymmetry": 0.33, "isotope": "69Ga", "quadrupole_coupling_size_MHz": 16.9, "highest_NQR_line_MHz": 8.58}, "Ge": {"Vzz_1e21_V_per_m2": -12.7, "asymmetry": 0.0, "isotope": "73Ge", "quadrupole_coupling_size_MHz": 60.2, "highest_NQR_line_MHz": 10.0}}}, "structure": {"cell": {"a": 7.077, "c": 4.234}, "sites": [["Y", "3f", 0.4112, 0, 0], ["Au", "1a", 0, 0, 0], ["Ga", "3g", 0.7578, 0, 0.5], ["Ge", "2d", "1/3", "2/3", 0.5]], "relaxed_in": "r²SCAN", "starting_structure": "a calculated one from the Alexandria database"}, "ground_state": {"method": "r²SCAN", "program": "dft", "energy_above_hull_meV_per_atom": 67, "magnetic_order": "none"}, "notes_on_the_results": {"notes": ["By Löwdin's projections in the DFT code, Au's d orbitals hold 9.51 electrons, and dxy + dx²−y² − (dxz + dyz)/2 − dz² is +0.02, with z along the axis of Vzz. These counts move charge from anions to cations, so they compare only between sites with like neighbours, and to about 0.03 electron. A positive imbalance makes Vzz more positive, but uneven p orbitals, which aren't counted, often outweigh it.", "The gradient at Au is less sure than the known error says. Those of linear gold(I) were 11 to 38% too small, and those of square-planar gold(III) up to 1.9 mm/s off, most of all where the measured one is near zero.", "At Y, Ga and Ge, a coarser mesh of k-points may change the gradient by up to a quarter, or by 0.04 × 10²¹ V/m² where it is small."]}, "run_times": {"this_property": ["r²SCAN single point with electric field gradients (9 atoms, 2,736 k-points): 1.8 min on 4 vCPUs (Intel Xeon).", "r²SCAN single point with electric field gradients on a coarser k-mesh as a check (9 atoms, 1,215 k-points): 53 s on 4 vCPUs (Intel Xeon).", "r²SCAN single point (9 atoms, 588 k-points): 30 s on 4 vCPUs (AMD EPYC).", "Together these used 13 vCPU-minutes."]}}